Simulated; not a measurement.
{"formula": "La4Au3Ge", "space_group": "Pmm2", "property": "surface energy and work function", "of": {"face": "(0 1 0)", "terminations": ["La2AuGe, with La2Au2 at 2.33 Å beneath it as cut", "La2Au2, with La2AuGe at 2.33 Å beneath it as cut"]}, "method": {"name": "r²SCAN on a slab", "program": "dft", "known_error": "In our r²SCAN tests on four faces of Fe and Ni, work functions were 0.25 to 1.0 eV too low, and Fe's mean surface energy matched measurement; other magnets' are untested."}, "notes": ["The slab was started in the crystal's magnetic order, and no other was tried at the face.", "The surface stress is rough: in our test on one face of a metal, it went from 0.8 to 1.9 N/m with the mesh and the thickness.", "The cut breaks 12.6 La–Au (3.17 to 3.20 Å), 8.4 La–La (3.85 to 4.03 Å), 4.2 La–Ge (3.19 Å), 2.1 Au–Au (3.04 Å) and 2.1 Au–Ge (3.03 Å) bonds per nm², for the two new faces together.", "The slab's two sides differ, so its energy and stress are their means, and any pair of numbers is in the order of the terminations.", "The slab is bare and stoichiometric. A learned potential (PET-OMat) chose its cut and starting positions, from which r²SCAN relaxed it, with its middle held. A reconstruction may have been missed, and no other thickness was tried.", "The values leave out spin–orbit coupling."], "caution": "The crystal's structure or ground state is in some doubt; see the notes after the results.", "values": {"mean_surface_energy_J_per_m2": 0.94, "work_function_eV": [2.92, 2.94], "mean_tensile_surface_stress_averaged_over_directions_N_per_m": 1.0, "outer_atoms_move_out_from_slab_middle_A": [{"La": {"least": -0.13, "greatest": 0.02}, "Au": -0.11, "Ge": -0.15}, {"La": {"least": -0.16, "greatest": -0.01}, "Au": -0.11}]}, "structure": {"cell": {"a": 4.183, "b": 4.658, "c": 11.426}, "sites": [["La", "1a", 0, 0, 0], ["La", "1b", 0, 0.5, 0.2678], ["La", "1c", 0.5, 0, 0.5019], ["La", "1d", 0.5, 0.5, 0.7777], ["Au", "1a", 0, 0, 0.72], ["Au", "1b", 0, 0.5, 0.5491], ["Au", "1c", 0.5, 0, 0.222], ["Ge", "1d", 0.5, 0.5, 0.0519]], "relaxed_in": "r²SCAN", "starting_structure": "a calculated one from the Alexandria database", "slab": {"atoms": 24, "thickness_A": 14.0, "surface_cell": {"a": 4.18, "b": 11.43, "gamma": 90.0}}}, "ground_state": {"method": "r²SCAN", "program": "dft", "energy_above_hull_meV_per_atom": 32, "magnetic_order": "ferromagnetic", "kind_of_order_is_decided_in_this_method": false}, "notes_on_the_results": {"notes": ["The remaining notes are on the crystal's structure and ground state.", "The magnetic order is undecided, since the lowest states are too close to rank with confidence. DFT often gives a metal weak moments that the real one lacks, so this one's may not be real.", "The moments vanish in a run with spin–orbit coupling, so the magnetic order that is given may exist only without it."]}, "run_times": {"this_property": ["The learned potential PET-OMat, first guess at the structure, which DFT may not use (8 atoms): 8 s on 4 vCPUs (Intel Xeon).", "The learned potential PET-OMat, screening and relaxations of candidate slabs, 3 runs (at most 96 atoms): from 25 s (1 face) to 1.9 min (13 faces) on 16 vCPUs, summing to 3.0 min.", "r²SCAN relaxation in a fixed cell, 6 runs (spin-polarised, cell with vacuum): from 36 s (8 atoms, 72 k-points, 4 steps) to 24 min (48 atoms, 18 k-points, 5 steps) on 16 vCPUs (Intel Xeon), summing to 43 min.", "r²SCAN single point, 9 runs: from 38 s (8 atoms, 936 k-points) to 25 min (48 atoms, 39 k-points, spin-polarised, cell with vacuum) on 16 vCPUs, summing to 55 min.", "r²SCAN single point (8 atoms, 156 k-points, cell with vacuum): 63 s on 4 vCPUs (Intel Xeon).", "Together these used 27 vCPU-hours.", "These runs were for 5 cuts of its faces together."]}}